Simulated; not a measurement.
{"material": "amorphous Sn₀.₆Sr₀.₄O₁.₆ on 4H-SiC", "family": "amorphous insulators on GaN and silicon carbide", "design": {"channel": "4H-SiC", "host": "Sn", "guest": "Sr", "share": 0.4, "nitrogen": 0}, "what": "band alignment of amorphous Sn₀.₆Sr₀.₄O₁.₆ on 4H-SiC(0001)", "method": "The line-up is the mean of 10 stacks in r²SCAN, and the insulator's edges are the median of 6 vibrating cells in dielectric-dependent PBE0. All were quenched with the learned potential PET-MAD. The channel's edges are HSE06's, with spin–orbit coupling. The code is our DFT code, but for the channel's lattice and spin–orbit shift and the permittivity, which are VASP's. The interfaces are abrupt, with no interlayer. A stack has a gap if r²SCAN gives it over 0.3 eV at its one k-point. The others are averaged in, and the barriers are unsound if they are the majority. The optical permittivity is from r²SCAN in VASP.", "check_against_measurements": {"summary": "Barriers for holes were compared with 18 photoemission values from three groups, mostly of simple oxides on GaN. A change of insulator within one group's values was 0.63 eV off, against 1.03 eV for predicting no change, but among the metal oxides alone it was hardly better than predicting no change. Barriers for electrons failed the same check (1.6 eV off, no better than no change), and oxynitrides, the interface's own dipole and the other properties are unchecked.", "properties": {"barrier for holes": {"bar": "missed, with an error in a change of 0.63 eV, where 0.5 was allowed and predicting no change gives 1.03", "least_change_taken_as_resolved": "0.65 eV"}}, "failed": {"barrier for electrons": "an error in a change of 1.63 eV, against a bar of 0.50 and 1.60 for predicting no change"}}, "known_limit": "Against 12 measured cases on GaN and SiC, ten of this method's conduction edges were within about 0.8 eV, as often high as low. MgO's was about 3 eV too low, and that of an oxide of Al and Ti 1.5 eV too high. So a change in the barrier for electrons between insulators was no better than predicting none.", "caveats": ["By our own rule, a cell is partly crystallised if its cations' strongest Bragg peak is over half a perfect crystal's. Glassy ones have 0.15 to 0.4 of it, and some lie between.", "The hybrid's gaps of these glasses can miss those of real films by about 2 eV either way. Silica's is 9.9 eV against a measured 8.9 (Afanas'ev and Stesmans, 2000), and MgO's barriers on GaN are 2.3 eV for holes and 0.1 for electrons, against a measured 1.2 and 2.8 (Supardan and colleagues, 2019)."], "percent_of_stacks_with_a_gap": 70.0, "channel_gap_ev": 3.137, "values": {"electron_barrier_ev": -1.433, "hole_barrier_ev": 2.453, "insulator_gap_ev": 4.157, "density_g_cm3": 5.198, "optical_permittivity": 3.402}, "standard_errors_of_sampling": {"electron_barrier_ev": 0.187, "hole_barrier_ev": 0.187, "insulator_gap_ev": 0.038, "density_g_cm3": 0.039, "optical_permittivity": 0.034}, "partly_crystallised_but_counted_with_the_rest": {"stacks": "0 of 10", "cells_of_the_glass": "0 of 6"}, "definitions": "The barrier for holes is the channel's valence edge less the insulator's, and that for electrons is the insulator's conduction edge less the channel's. By our own rule, the glass's valence edge passes over one filled level for every 20 anions, which in oxides usually puts it 0.2 to 0.7 eV under the highest, and with nitrogen can put it further. Its conduction edge passes over up to as many empty levels that are spread over fewer than ten atoms.", "run_times": ["r²SCAN and HSE06 on the channel's crystal in our DFT code (8 atoms): 8 s on 16 vCPUs (Intel Xeon).", "melt, quench and vibrations of the glass with PET-MAD, 6 runs (104 atoms): 1,438 to 1,972 s each on 4 vCPUs (AMD EPYC).", "r²SCAN relaxation of the glass in our DFT code, 6 runs (104 atoms): 246 to 661 s each on 16 vCPUs (Intel Xeon).", "levels of the glass in our DFT code, once with HSE06 and twice with dielectric-dependent PBE0, 6 runs (104 atoms): 489 to 994 s each on 16 vCPUs (Intel Xeon).", "melt and quench of the insulator on the channel with PET-MAD, 10 runs (279 atoms): 1,018 to 1,504 s each on 16 vCPUs (AMD EPYC).", "r²SCAN relaxation of the stack in our DFT code, 10 runs (375 atoms): 306 to 969 s each on 16 vCPUs (Intel Xeon)."]}